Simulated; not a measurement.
{"formula": "Np2SnCl8", "space_group": "C2/m", "property": "Bader charges", "method": {"name": "r²SCAN+rVV10, with Bader's analysis of the density", "program": "our DFT code", "known_error": "In our tests on over 100 crystals, our DFT code's and VASP's mean charges of an element differed by 0.01 e in the median, and by about 0.3 e at most, in perchlorates, where our DFT code's match a calculation with all the electrons."}, "notes": ["A Bader charge is not an oxidation state: in a salt it's usually smaller, and in an alloy it also counts how the atoms share the space.", "Our own script averages the atoms' charges, and gives any maximum of the density on a bond between two like atoms of a non-metal or metalloid to those atoms.", "The values leave out spin–orbit coupling.", "The remaining notes are on the crystal's structure and ground state.", "A partly filled 5f shell has several states in r²SCAN, and a calculation can end in one that is up to 0.1 eV per atom above the lowest, with another gap and another ranking of the magnetic orders.", "The ground state's moments on neptunium are the spins alone, without the orbital moments that spin–orbit coupling brings. The real moments on neptunium, and their order, may be quite different, or they may vanish.", "r²SCAN puts the filled 5f levels of neptunium too high and the empty ones too low, so the real gap may be much wider than r²SCAN's, as it was by 1.5 to 2 eV in our tests of three dioxides.", "With spin–orbit coupling a gap in r²SCAN+rVV10 is usually too narrow, so it needn't be nearer the real one than the gap without.", "r²SCAN+rVV10 can choose the wrong magnetic order, or give one to a crystal that really has none."], "caution": "The crystal's structure or ground state is in some doubt; see the notes after the results.", "structure": {"cell": {"a": 20.125, "b": 4.078, "c": 7.14, "beta": 88.08}, "sites": [["Np", "4i", 0.3378, 0, 0.6662], ["Sn", "2a", 0, 0, 0], ["Cl", "4i", 0.1087, 0, 0.5522], ["Cl", "4i", 0.1429, 0, 0.05], ["Cl", "4i", 0.2661, 0, 0.3164], ["Cl", "4i", 0.4785, 0, 0.7391]], "relaxed_in": "r²SCAN+rVV10", "starting_structure": "a calculated one from the Alexandria database"}, "values": {"mean_charges_e": {"Np": 2.09, "Sn": 1.36, "Cl": -0.69}, "mean_basin_volumes_Å3": {"Np": 20.4, "Sn": 22.2, "Cl": 28.6}}, "ground_state": {"method": "r²SCAN+rVV10", "program": "our DFT code", "energy_above_hull_meV_per_atom": 67, "magnetic_order": "ferromagnetic", "kind_of_order_is_decided_in_this_method": false}, "notes_on_the_results": {"notes": ["The remaining notes are on the crystal's structure and ground state.", "The magnetic order is undecided, since the lowest states are too close to rank with confidence.", "The gap depends on the order: in r²SCAN+rVV10 and on the same k-points, another state, with opposed spins and no net moment, has a gap that is 0.16 eV wider."]}, "run_times": {"this_property": ["Our DFT code, r²SCAN+rVV10 single point with Bader charges (11 atoms, 144 k-points, spin-polarised): 65 s on 16 vCPUs (Intel Xeon)."]}}